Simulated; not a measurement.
{"formula": "Mg2ZnP2", "space_group": "P3m1", "property": "point defect", "of": {"defect": "O on P's site", "site": ["P", "1c", "2/3", "1/3", 0.1335]}, "method": {"name": "r²SCAN supercell at one k-point, searched from several starting structures in PBEsol, corrected for its size, and set against HSE06's band edges", "program": "VASP 6.6.1, with our DFT code for the band edges and the permittivity, and pydefect 0.10.1 for the correction"}, "notes": ["Charges from +1 to −1 were calculated, in a supercell of 50 atoms whose images lie 9.6 Å apart. There, at one mean-value k-point, away from Γ, VASP relaxed twelve defect structures with PBEsol, and then, with r²SCAN, the best at each charge that the defect held. A relaxation stops, often at its first step in the second functional, once it is predicted to gain under 4 meV more in the first or 8 meV in the second, and that gain is counted. One that runs out of steps may have up to 50 meV left. The size correction (after Kumagai and Oba) uses a static permittivity of 22 to 26 by axis. Of two sites it is on the one that is lowest at a charge of +1, by 1.84 eV in PBEsol. Its other charges were started only there, and on another site its levels may differ.", "O₂ is taken as no richer than at 1000 K and 1 bar, and all else is at 0 K.", "Only the nearest neighbours are listed, so longer bonds may be left out.", "The remaining notes are on the crystal's structure and ground state.", "The gap in r²SCAN is typically 20 to 30% too narrow, by our tests."], "values": {"host_band_gap_eV": 1.65, "stable_charges": [1, -1], "transition_levels": [{"charges": "+1/-1", "above_valence_band_eV": 1.53, "below_conduction_band_eV": 0.12}], "formation_energy_with_fermi_level_at_valence_band_top_eV": {"+1": 0.33, "-1": 3.38}, "formation_energy_with_fermi_level_in_mid_gap_eV": 1.16, "growth_for_these_energies": {"favours_the_defect": "most", "chemical_potentials_from_elements_at_0_K_eV": {"O": -5.1, "P": -0.8}, "in_equilibrium_with": ["the phases into which the crystal would decompose, in its place", "elemental Zn", "solid Mg₃P₂ from the Materials Project", "solid MgZn₂P₂ (structure by analogy)", "solid MgO from the Materials Project"]}}, "structure": {"cell": {"a": 4.015, "c": 6.551}, "sites": [["Mg", "1a", 0, 0, 0], ["Mg", "1b", "1/3", "2/3", 0.3596], ["Zn", "1c", "2/3", "1/3", 0.7272], ["P", "1a", 0, 0, 0.6099], ["P", "1c", "2/3", "1/3", 0.1335]], "relaxed_in": "r²SCAN", "starting_structure": "a calculated one from the Materials Project"}, "ground_state": {"method": "r²SCAN", "program": "our DFT code", "energy_above_hull_meV_per_atom": 15, "magnetic_order": "none"}, "notes_on_the_results": {"notes": ["Aligned by the mean electrostatic potential, HSE06's valence-band top lies 0.27 eV below r²SCAN's, and its conduction-band bottom 0.02 eV above r²SCAN's, whose gap is 1.36 eV with the supercell's settings. Unless it is said below, a deep level stays put while those edges move, so its depth changes by that edge's shift.", "The level (+1/−1) takes more than one electron at once (negative U), and there the charge 0 lies 0.12 eV higher by a hydrogen-like estimate.", "At a charge of +1, it has 3 Mg at 1.96 Å, where P had 6 Mg at 2.48 to 2.75 Å and 1 Zn at 2.66 Å (of which 3 Mg are now 3.26 to 3.30 Å away and 1 Zn is now 3.05 Å away), and lies 0.4 Å off the site, and one Zn atom has moved 0.8 Å away from the defect's site. At a charge of −1, it has 5 Mg at 2.06 to 2.32 Å, where P had 6 Mg at 2.48 to 2.75 Å and 1 Zn at 2.66 Å (of which 1 Mg is now 3.13 Å away and 1 Zn is now 3.37 Å away), and lies 0.5 Å off the site.", "These energies put the crystal 15 meV per atom above its competing phases of other formulas, which is within the functional's error, so it is taken as level with them, which narrows the chemical potentials' range or fixes them."], "on_the_method": {"known_error": "Twenty donors' levels were 0.15 eV from measured ones on average, but the seven deeper than 0.1 eV were 0.4 off and the worst 1.4; formation energies were 0.5 eV off for Schottky and Frenkel pairs, nearly all in halides, and a like calculation of neutral oxygen vacancies was 0.8 eV off."}}, "run_times": {"this_property": ["Our DFT code, r²SCAN single point (5 atoms, 144 k-points): 5 s on 4 vCPUs (AMD EPYC).", "Our DFT code, HSE06 single point with band energies (5 atoms, 196 k-points, bands at 3 k-points): 33 s on 16 vCPUs (AMD EPYC).", "Our DFT code, r²SCAN single point with band energies (5 atoms, 243 k-points, bands at 4 k-points): 6 s on 4 vCPUs (AMD EPYC).", "Our DFT code, r²SCAN DFPT Γ-point phonons, permittivity and Born charges with their ground state (5 atoms, 196 k-points, 600-point k-mesh for the density and further k-points of its own for the field's response): 52 s on 4 vCPUs (AMD EPYC 9R45).", "pydefect, finite-size charge corrections, 11 runs: 2 to 3 s each on 4 vCPUs (AMD EPYC), summing to 27 s.", "Its runs, timed or not, include those on the perfect crystal, and any on an element, but not those behind its hull of competing phases."]}}